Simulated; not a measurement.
{"formula": "VCoCuAl", "space_group": "F-43m", "property": "plasma frequency and Fermi velocity", "method": {"name": "r²SCAN", "program": "The DFT code and BoltzTraP2 26.3.1", "known_error": "In our tests on 28 metals, its plasma frequencies missed the measured ones by 13% in the median and were mostly too high, most of all in the magnets Fe and FeSn, at 1.7 and 2.6 times the measured."}, "notes": ["BoltzTraP2 interpolated the bands from 663 irreducible k-points. The sums over the Fermi surface are at 300 K, without spin–orbit coupling, averaged over magnetic domains. The plasma frequency is Drude's, unscreened. All electrons are taken to have one mean free path λ, which isn't calculated. Correlations that make electrons heavier are left out.", "These are the figures of the magnetic order that is given, and can change much with that order.", "The remaining notes are on the crystal's structure and ground state.", "r²SCAN puts the magnetic metals Cr, Fe and Co too low in energy beside many of their compounds, so one that has been made can seem unstable, most of all where that element is among its competing phases.", "r²SCAN can give a metal moments that are too large, or that the real one lacks, and can choose the wrong order."], "caution": "Some of these results are doubtful; see the notes after them.", "structure": {"cell": {"a": 5.789}, "sites": [["V", "4a", 0, 0, 0], ["Co", "4c", 0.25, 0.25, 0.25], ["Cu", "4d", 0.75, 0.75, 0.75], ["Al", "4b", 0.5, 0.5, 0.5]], "relaxed_in": "r²SCAN", "starting_structure": "a calculated one from the Alexandria database"}, "values": {"plasma_frequency_eV": 0.66, "rms_fermi_velocity_1e5_m_per_s": 1.29, "resistivity_times_mean_free_path_1e-16_ohm_m2": 158}, "ground_state": {"method": "r²SCAN", "program": "dft", "energy_above_hull_meV_per_atom": 115, "magnetic_order": "antiferromagnetic"}, "notes_on_the_results": {"notes": ["On their own k-mesh, these sums have 0.12 states per eV and atom at the Fermi level.", "In this method it has few carriers, whose number rests on a slight overlap of the bands, so these figures are only rough.", "The remaining notes are on the crystal's structure and ground state.", "In its magnetic order, a distortion strains the crystal by up to 0.3% and shifts atoms by up to 0.01 Å, which is averaged out in the structure that is given."]}, "run_times": {"this_property": ["r²SCAN single point with band energies, 5 runs (8 atoms, 2,048 k-points, spin-polarised): from 15 s (bands at 98 k-points) to 31 s (bands at 213 k-points) on 16 vCPUs, summing to 2.2 min.", "BoltzTraP2, band interpolation and Boltzmann transport, 3 runs (8 atoms, 8 bands): from 4 s (98 irreducible k-points) to 6 s (663 irreducible k-points) on 4 vCPUs (AMD EPYC), summing to 14 s.", "Together these used 36 vCPU-minutes."]}}